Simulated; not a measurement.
{"formula": "HfTi3Mn4", "space_group": "P4/mmm", "property": "magnetic moments under pressure", "method": {"name": "r²SCAN, from cells of slightly less and more volume with the shape and atoms relaxed, at 0 K", "program": "dft", "known_error": "In our tests of r²SCAN on three strongly magnetic metals, the net moment's fall with pressure was within 12% of the measured one in two of them, but three times too small in YFe₂, and in 29 crystals whose d ln m/d ln V was 1 or more, another meta-GGA found no magnetic order in half, and typically differed by a factor of two in the rest."}, "notes": ["r²SCAN can give V, Cr or Mn moments that are too large, or that the real metal lacks, and may then make it far too soft. In one test, on ten metals in which a third or more of the atoms were of those elements and had at least 1 μB, three bulk moduli were 24 to 43% below the measured ones, and the rest within 18%.", "The values leave out spin–orbit coupling.", "The remaining notes are on the crystal's structure and ground state.", "r²SCAN can give a metal moments that are too large, or that the real one lacks, and can choose the wrong order."], "structure": {"cell": {"a": 4.428, "c": 6.345}, "sites": [["Hf", "1a", 0, 0, 0], ["Ti", "1b", 0, 0, 0.5], ["Ti", "1c", 0.5, 0.5, 0], ["Ti", "1d", 0.5, 0.5, 0.5], ["Mn", "4i", 0, 0.5, 0.2671]], "relaxed_in": "r²SCAN", "starting_structure": "a calculated one from the Alexandria database"}, "values": {"log_moment_slope_with_log_volume": 1.5, "hydrostatic_bulk_modulus_GPa": 84.8}, "ground_state": {"method": "r²SCAN", "program": "dft", "energy_above_hull_meV_per_atom": 55, "magnetic_order": "ferrimagnetic"}, "notes_on_the_results": {"notes": ["With 0.5% less and more volume (steps of 0.005 in ln V), and the shape and atoms relaxed, in the same magnetic order, the pressure changes by +0.422 and −0.426 GPa, which is a bulk modulus of 84.8 GPa. Each 1% of volume changes a by 0.37% and c by 0.26%.", "The integral of the spin density's size, which is 2.20 μB per atom, changes by −0.76% when squeezed and by +0.74% when stretched, so d ln m/d ln V is 1.50. The net moment changes by −0.0451 and +0.0402 μB per formula unit.", "The usual steps of 2%, with a looser tolerance on the forces, were set aside, since their pressures changed unevenly. That may be the crystal's own response, in which case these results hold only for small changes of volume, or it may be numerical, as where a run ends in a higher electronic state.", "Its elastic constants, which are themselves uncertain, give a hydrostatic bulk modulus that differs by over 5%, so the modulus and any slopes are rough.", "The three cells that give the values were all relaxed in the DFT code. The run times, inputs and messages also cover those of the larger steps."]}, "run_times": {"this_property": ["r²SCAN relaxation in a fixed cell, 7 runs (8 atoms, 720 k-points, spin-polarised): from 11 s (1 step) to 29 s (3 steps) on 16 vCPUs, summing to 2.3 min.", "r²SCAN relaxation in a fixed cell, 5 runs (8 atoms, 720 k-points, spin-polarised): from 59 s to 2.8 min (both of those: 3 steps) on 4 vCPUs (Intel Xeon), summing to 8.6 min.", "Together these used 71 vCPU-minutes."]}}